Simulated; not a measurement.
{"formula": "GaAl7N8", "space_group": "Cm", "property": "a dopant's or impurity's charge states, levels and formation energy", "of": {"defect": "Ir on Al's site", "site": ["Al", "4b", 0.3348, 0.2494, 0.1681]}, "series": ["Guests on Al's site in GaAl7N8 (Cm)", "Ir on Al's site in different crystals"], "results": {"r²SCAN": {"method": {"name": "r²SCAN supercell at one k-point, searched from several starting structures in PBEsol, corrected for its size, and set against HSE06's band edges, with the energies of the states that are stable or nearly so from a larger supercell of 128 atoms", "program": "VASP 6.6.1 for the supercells and the alignment of the band edges, and our DFT code for the host's permittivities, gap in HSE06 and competing phases, with our own scripts for the search, the relaxations and the size correction", "known_error": "As it's run here, against 33 measured levels of 4d and 5d metals on a site (21 in Si or Ge), this method was 0.18 eV off on average, or 14% of the gap (35% at worst), and mostly too high, where guessing mid-gap is 26% off. Any that it didn't find in the gap (5) count as at its edge. That passed our mark. The tests of the method as it's run here weren't blind: the calculation, and our rules for which values count, were refined after results on those cases had been seen, though nothing was fitted to them. Formation energies were checked only for 8 interstitial 3d metals in Si, and were 0.43 eV (16%) from measured ones on average, and mostly too low.", "formation_energies": "They are VASP's, all lowered by 0.07 eV, which is our DFT code's difference from it on single points at a charge of 0, each with its own elements. That is because VASP's PAW files here are lighter. At a charge of +2 the shifted energy still lies about 0.11 eV above our DFT code's."}, "values": {"host_band_gap_in_HSE06_eV": 5.23, "stable_charges": [2, 1, 0, -1, -2, -3], "transition_levels": [{"charges": "+2/+1", "above_valence_band_eV": 1.61, "below_conduction_band_eV": 3.62}, {"charges": "+1/0", "above_valence_band_eV": 2.34, "below_conduction_band_eV": 2.89}, {"charges": "0/-1", "above_valence_band_eV": 3.29, "below_conduction_band_eV": 1.94}, {"charges": "-1/-2", "above_valence_band_eV": 4.41, "below_conduction_band_eV": 0.82}, {"charges": "-2/-3", "above_valence_band_eV": 4.97, "below_conduction_band_eV": 0.26}], "formation_energy_with_fermi_level_at_valence_band_top_eV": {"+3": 2.76, "+2": 2.59, "+1": 4.2, "0": 6.54, "-1": 9.83, "-2": 14.24, "-3": 19.21, "-4": 24.82}, "formation_energy_with_fermi_level_in_mid_gap_eV": 6.54, "growth_for_these_energies": {"favours_the_defect": "most", "chemical_potentials_from_elements_at_0_K_eV": {"Ir": -0.98, "Al": -2.23}, "in_equilibrium_with": ["N₂ gas at 1000 K and 1 bar", "solid Ir₄Ga₉ (structure by analogy)", "solid GaN from the Materials Project", "solid AlN from the Materials Project"]}, "unpaired_electrons": {"+2": 0, "+1": 1, "0": 2, "-1": 3, "-2": null, "-3": 1}, "capture_of_a_carrier": {"charge_before": 1, "captures": "electron", "zero_phonon_line_eV": 2.89, "relaxation_energy_eV": 0.62, "mean_phonon_energy_meV": 85, "huang_rhys_factor": 7.3, "classical_barrier_to_nonradiative_capture_eV": 2.08, "emission_peak_if_radiative_eV": 2.27, "emission_width_at_300_K_eV": 0.56}}, "bader_charges": {"method": "Bader's partition of r²SCAN's density in our DFT code, on VASP's structures and spins, in units of e. They are usually much smaller than formal charges.", "by_the_cell's_charge": {"+2": {"guest": 1.32, "atom_that_it_replaces": 2.5, "nearest_neighbours": [{"element": "N", "count": 4, "mean_charge": -1.77, "in_the_perfect_crystal": -2.4}]}, "+1": {"guest": 1.09, "atom_that_it_replaces": 2.5, "nearest_neighbours": [{"element": "N", "count": 4, "mean_charge": -1.89, "in_the_perfect_crystal": -2.4}]}, "0": {"guest": 0.82, "atom_that_it_replaces": 2.5, "nearest_neighbours": [{"element": "N", "count": 4, "mean_charge": -2.0, "in_the_perfect_crystal": -2.4}]}, "−1": {"guest": 0.5, "atom_that_it_replaces": 2.5, "nearest_neighbours": [{"element": "N", "count": 4, "mean_charge": -2.1, "in_the_perfect_crystal": -2.4}]}, "−2": {"guest": -0.02, "atom_that_it_replaces": 2.5, "nearest_neighbours": [{"element": "N", "count": 4, "mean_charge": -2.14, "in_the_perfect_crystal": -2.4}]}, "−3": {"guest": -0.49, "atom_that_it_replaces": 2.5, "nearest_neighbours": [{"element": "Ga", "count": 1, "mean_charge": 1.56, "in_the_perfect_crystal": 1.65}, {"element": "N", "count": 4, "mean_charge": -2.19, "in_the_perfect_crystal": -2.4}]}}}, "second_code": {"method": "Our DFT code repeated the stable states in r²SCAN as single points on VASP's structures and spins, with its own PAW files and its own energies of the elements. It then searched each for a lower electronic state, with the spin free and the atoms held. The structures, the band edges, any change in a larger supercell and any hydrogen-like estimate are taken from the first calculation, so those aren't checked.", "levels_above_valence_band": {"(+2/+1)": {"VASP_eV": 1.61, "dft_eV": 1.69, "difference_as_percent_of_the_gap": 1.5}, "(+1/0)": {"VASP_eV": 2.34, "dft_eV": 2.37, "difference_as_percent_of_the_gap": 0.7}, "(0/−1)": {"VASP_eV": 3.29, "dft_eV": 3.3, "difference_as_percent_of_the_gap": 0.1}, "(−1/−2)": {"VASP_eV": 4.41, "dft_eV": 4.4, "difference_as_percent_of_the_gap": -0.1}, "(−2/−3)": {"VASP_eV": 4.97, "dft_eV": 4.98, "difference_as_percent_of_the_gap": 0.2}}, "formation_energy_from_the_elements_in_mid_gap": {"VASP_eV": 7.86, "dft_eV": 7.79, "difference_as_percent": -0.9}, "search_by_charge": {"+2": "It found no state more than 0.05 eV lower.", "+1": "It found no state more than 0.05 eV lower.", "0": "It found no state more than 0.05 eV lower.", "−1": "It found no state more than 0.05 eV lower.", "−2": "It found no state more than 0.05 eV lower.", "−3": "It found no state more than 0.05 eV lower."}}, "g0w0": {"method": "Our DFT code ran G₀W₀ from r²SCAN, without spin–orbit coupling, on the host's own cell, with a k-mesh of 3×3×3, and on the defect's closed shells, with the supercell's 64 sites and one k-point. A closed shell's quasiparticle gives the level with the atoms held, and our own code corrects that for the cell's size, taking its charge as a point. VASP's energy of the relaxation that follows is added where an electron leaves, and subtracted where one arrives. A level that takes several electrons at once is the mean of its steps. These levels weren't converged in the cell's size or checked against measurements, and a d or f level can depend strongly on the functional from which G₀W₀ starts.", "host's_gap_eV": 5.96, "levels": {"(+2/+1)": {"r²SCAN's_level_as_percent_of_HSE06's_gap": 31, "G₀W₀'s_level_above_its_valence_band_eV": 1.73, "as_percent_of_its_gap": 29, "steps": [{"from_charge": 2, "to_charge": 1, "G₀W₀'s_level_with_the_atoms_held_eV": 2.37, "r²SCAN's_relaxation_energy_eV": 0.67, "change_in_a_larger_supercell_eV": 0.03}]}}}}, "HSE06": {"method": {"name": "HSE06 supercell at one k-point, with the atoms relaxed from where r²SCAN left them after a search in PBEsol, and also from where the other hybrid did, and corrected for its size, with r²SCAN's changes of energy in a larger supercell of 128 atoms", "program": "Our DFT code, after the semilocal runs in VASP 6.6.1, with our own scripts for the search, the relaxations and the size correction", "known_error": "As it's run here, against 33 measured levels of 4d and 5d metals on a site (21 in Si or Ge), this method was 0.12 eV off on average, or 10% of the gap (32% at worst), and mostly too high, where guessing mid-gap is 26% off. Any that it didn't find in the gap (6) count as at its edge. That passed our mark. The tests of the method as it's run here weren't blind: the calculation, and our rules for which values count, were refined after results on those cases had been seen, though nothing was fitted to them."}, "values": {"host_band_gap_eV": 5.23, "stable_charges": [2, 1, 0, -1, -2, -3], "transition_levels": [{"charges": "+2/+1", "above_valence_band_eV": 1.49, "below_conduction_band_eV": 3.74}, {"charges": "+1/0", "above_valence_band_eV": 2.19, "below_conduction_band_eV": 3.04}, {"charges": "0/-1", "above_valence_band_eV": 3.17, "below_conduction_band_eV": 2.06}, {"charges": "-1/-2", "above_valence_band_eV": 4.38, "below_conduction_band_eV": 0.85}, {"charges": "-2/-3", "above_valence_band_eV": 4.93, "below_conduction_band_eV": 0.29}], "capture_of_a_carrier": {"charge_before": 1, "captures": "electron", "zero_phonon_line_eV": 3.04, "relaxation_energy_eV": 0.7, "mean_phonon_energy_meV": 88, "huang_rhys_factor": 8.0, "classical_barrier_to_nonradiative_capture_eV": 1.95, "emission_peak_if_radiative_eV": 2.34, "emission_width_at_300_K_eV": 0.6}}}, "DD-RSH-CAM": {"method": {"name": "DD-RSH-CAM supercell at one k-point, with the atoms relaxed from where r²SCAN left them after a search in PBEsol, and also from where the other hybrid did, and corrected for its size, with r²SCAN's changes of energy in a larger supercell of 128 atoms", "program": "Our DFT code, after the semilocal runs in VASP 6.6.1, with our own scripts for the search, the relaxations and the size correction", "known_error": "As it's run here, against 31 measured levels of 4d and 5d metals on a site (21 in Si or Ge), this method was 0.17 eV off on average, or 13% of the gap (32% at worst), and mostly too high, where guessing mid-gap is 25% off. Any that it didn't find in the gap (6) count as at its edge. That passed our mark. It gave no value for 2 more. The tests of the method as it's run here weren't blind: the calculation, and our rules for which values count, were refined after results on those cases had been seen, though nothing was fitted to them."}, "values": {"host_band_gap_eV": 5.99, "stable_charges": [2, 1, 0, -1, -2, -3], "transition_levels": [{"charges": "+2/+1", "above_valence_band_eV": 1.95, "below_conduction_band_eV": 4.04}, {"charges": "+1/0", "above_valence_band_eV": 2.61, "below_conduction_band_eV": 3.38}, {"charges": "0/-1", "above_valence_band_eV": 3.56, "below_conduction_band_eV": 2.43}, {"charges": "-1/-2", "above_valence_band_eV": 5.1, "below_conduction_band_eV": 0.88}, {"charges": "-2/-3", "above_valence_band_eV": 5.64, "below_conduction_band_eV": 0.35}], "capture_of_a_carrier": {"charge_before": 1, "captures": "electron", "zero_phonon_line_eV": 3.38, "relaxation_energy_eV": 0.75, "mean_phonon_energy_meV": 88, "huang_rhys_factor": 8.5, "classical_barrier_to_nonradiative_capture_eV": 2.3, "emission_peak_if_radiative_eV": 2.63, "emission_width_at_300_K_eV": 0.63}}}}, "agreement": "The functionals r²SCAN, HSE06 and DD-RSH-CAM agree that this defect can turn positive (a donor level) or negative (an acceptor level), and that it is stable at a charge of +2, +1, 0, −1, −2 and −3. A level counts here however deep it is, and needn't dope the crystal. Of the levels that can be compared, (+2/+1) differs most: r²SCAN, HSE06 and DD-RSH-CAM put it 31%, 28% and 33% of the way up their gaps, and differ by 5% of the gap. These results aren't independent: the hybrids start from r²SCAN's structures and spins, or from each other's, and try no other charge, and r²SCAN takes HSE06's band edges.", "formation_energy_from_the_elements_in_mid_gap": {"about": "The guest comes from its element at 0 K, and any atom that it replaces returns to its own, so no compound limits their chemical potentials. The Fermi level is in the middle of HSE06's gap, and each method has its own lowest charge there. The elements have r²SCAN's structures and magnetic orders in each method, but for weak moments and moves worth under 0.05 eV, and any change that r²SCAN found in a larger supercell is added in each. Unless it's noted otherwise, the r²SCAN and rev-vdW-DF2 values are VASP's, shifted by our DFT code's difference from it on single points in r²SCAN. The HSE06 value comes from the same code and supercells as its levels, with no dispersion forces. The rev-vdW-DF2 value comes from single points in VASP on r²SCAN's structures and spins, at each charge within 0.5 eV of the lowest in r²SCAN. HSE06's and rev-vdW-DF2's formation energies haven't been checked against measurements. HSE06's value rests on elemental Ir, and a hybrid is poorly suited to a metal with partly filled d bands.", "r²SCAN": {"program": "VASP, shifted towards our DFT code", "charge": 0, "energy_eV": 7.79}, "HSE06": {"program": "our DFT code", "charge": 0, "energy_eV": 7.47, "by_charge_with_fermi_level_at_valence_band_top_eV": {"+2": 3.79, "+1": 5.29, "0": 7.47, "−1": 10.65, "−2": 15.03, "−3": 19.96}}, "rev-vdW-DF2": {"program": "VASP, shifted towards our DFT code", "charge": 0, "energy_eV": 7.78}, "agreement": {"on_the_sign": "they agree", "spread_eV": 0.32, "spread_as_percent_of_the_mean_size": 4}}, "explaining_quantities": {"about": "These are for the first supercell, and the charges that came out stable, except those whose energy is only an estimate. Each functional relaxes from the last one's structure, and stops once it's predicted to gain under 8 meV more (16 in r²SCAN, after its first step), so distances may be a few hundredths of an Å off its own minimum, or still the last one's. One k-point can split bonds that should be equal, by as much as 6% for a soft centre in a narrow gap, and so a splitting of that size doesn't show a real distortion. A guest's move off its site may be false too. Orbitals are Kohn–Sham ones at the supercell's one k-point, which misses the band edges, and count from that functional's own valence-band top with no correction for the cell's charge, so they aren't transition levels. The nearest atoms needn't all be bonded.", "host_band_edges_on_r²SCAN's_structure_with_the_mean_potentials_aligned": {"r²SCAN": {"valence_band_top_eV": 0.0, "conduction_band_bottom_eV": 4.48}, "HSE06": {"valence_band_top_eV": -0.63, "conduction_band_bottom_eV": 4.59}}, "host_static_permittivity_in_r²SCAN_principal_values": [8.0, 8.0, 9.3], "r²SCAN": {"moments_and_shares": "within VASP's atomic spheres", "nearest_atoms_of_the_replaced_atom_Å": {"N": [1.89, 1.89, 1.89, 1.89]}, "by_charge": {"+2": {"nearest_atoms_Å": {"N": [1.94, 1.94, 1.94, 2.02]}, "guest_off_its_site_Å": 0.16, "largest_move_of_a_host_atom_Å": 0.09, "the_cell's_moment_μB": 0, "highest_filled_orbital": {"eV": 0.19, "percent_on_the_guest": 47}, "lowest_empty_orbital": {"eV": 1.81, "percent_on_the_guest": 60}}, "+1": {"nearest_atoms_Å": {"N": [2.0, 2.01, 2.02, 2.06]}, "guest_off_its_site_Å": 0.19, "largest_move_of_a_host_atom_Å": 0.23, "the_cell's_moment_μB": 1, "moment_on_the_guest_μB": 0.55, "highest_filled_orbital": {"eV": 1.44, "percent_on_the_guest": 58}, "lowest_empty_orbital": {"eV": 2.12, "percent_on_the_guest": 60}}, "0": {"nearest_atoms_Å": {"N": [2.06, 2.07, 2.09, 2.13]}, "guest_off_its_site_Å": 0.13, "largest_move_of_a_host_atom_Å": 0.26, "the_cell's_moment_μB": 2, "moment_on_the_guest_μB": 1.16, "highest_filled_orbital": {"eV": 1.78, "percent_on_the_guest": 59}, "lowest_empty_orbital": {"eV": 2.73, "percent_on_the_guest": 63}}, "-1": {"nearest_atoms_Å": {"N": [2.11, 2.15, 2.17, 2.18]}, "guest_off_its_site_Å": 0.16, "largest_move_of_a_host_atom_Å": 0.36, "the_cell's_moment_μB": 3, "moment_on_the_guest_μB": 1.8, "highest_filled_orbital": {"eV": 2.05, "percent_on_the_guest": 60}, "lowest_empty_orbital": {"eV": 3.49, "percent_on_the_guest": 74}}, "-2": {"is_settled": false, "nearest_atoms_Å": {"N": [2.0, 2.24, 2.3, 2.33]}, "guest_off_its_site_Å": 0.49, "largest_move_of_a_host_atom_Å": 0.58, "the_cell's_moment_μB": 2, "moment_on_the_guest_μB": 1.2, "highest_filled_orbital": {"eV": 2.41, "percent_on_the_guest": 67}, "lowest_empty_orbital": {"eV": 3.63, "percent_on_the_guest": 71}}, "-3": {"nearest_atoms_Å": {"N": [2.1, 2.23, 2.26, 2.56], "Ga": [2.52], "Al": [2.62]}, "guest_off_its_site_Å": 0.6, "largest_move_of_a_host_atom_Å": 0.67, "the_cell's_moment_μB": 1, "moment_on_the_guest_μB": 0.58, "highest_filled_orbital": {"eV": 2.87, "percent_on_the_guest": 76}, "lowest_empty_orbital": {"eV": 3.64, "percent_on_the_guest": 69}}}}, "HSE06": {"moments_and_shares": "Hirshfeld's and Voronoi's, in our DFT code", "nearest_atoms_of_the_replaced_atom_Å": {"N": [1.89, 1.9, 1.9, 1.9]}, "by_charge": {"+2": {"nearest_atoms_Å": {"N": [1.91, 1.91, 1.91, 2.0]}, "guest_off_its_site_Å": 0.16, "largest_move_of_a_host_atom_Å": 0.09, "the_cell's_moment_μB": 0, "highest_filled_orbital": {"eV": 0.12, "percent_on_the_guest": 32}, "lowest_empty_orbital": {"eV": 2.86, "percent_on_the_guest": 42}}, "+1": {"nearest_atoms_Å": {"N": [1.97, 1.99, 1.99, 2.03]}, "guest_off_its_site_Å": 0.19, "largest_move_of_a_host_atom_Å": 0.2, "the_cell's_moment_μB": 1, "moment_on_the_guest_μB": 0.57, "highest_filled_orbital": {"eV": 1.46, "percent_on_the_guest": 41}, "lowest_empty_orbital": {"eV": 3.14, "percent_on_the_guest": 44}}, "0": {"nearest_atoms_Å": {"N": [2.04, 2.04, 2.06, 2.1]}, "guest_off_its_site_Å": 0.13, "largest_move_of_a_host_atom_Å": 0.22, "the_cell's_moment_μB": 2, "moment_on_the_guest_μB": 1.2, "highest_filled_orbital": {"eV": 1.82, "percent_on_the_guest": 41}, "lowest_empty_orbital": {"eV": 3.78, "percent_on_the_guest": 47}}, "-1": {"nearest_atoms_Å": {"N": [2.1, 2.12, 2.14, 2.15]}, "guest_off_its_site_Å": 0.12, "largest_move_of_a_host_atom_Å": 0.31, "the_cell's_moment_μB": 3, "moment_on_the_guest_μB": 1.9, "highest_filled_orbital": {"eV": 2.13, "percent_on_the_guest": 44}, "lowest_empty_orbital": {"eV": 4.53, "percent_on_the_guest": 53}}, "-2": {"nearest_atoms_Å": {"N": [1.99, 2.22, 2.28, 2.3]}, "guest_off_its_site_Å": 0.44, "largest_move_of_a_host_atom_Å": 0.51, "the_cell's_moment_μB": 2, "moment_on_the_guest_μB": 1.27, "highest_filled_orbital": {"eV": 2.65, "percent_on_the_guest": 49}, "lowest_empty_orbital": {"eV": 4.7, "percent_on_the_guest": 52}}, "-3": {"nearest_atoms_Å": {"N": [2.07, 2.21, 2.23, 2.54], "Ga": [2.56]}, "guest_off_its_site_Å": 0.57, "largest_move_of_a_host_atom_Å": 0.63, "the_cell's_moment_μB": 1, "moment_on_the_guest_μB": 0.62, "highest_filled_orbital": {"eV": 2.9, "percent_on_the_guest": 58}, "lowest_empty_orbital": {"eV": 4.79, "percent_on_the_guest": 48}}}}, "DD-RSH-CAM": {"moments_and_shares": "Hirshfeld's and Voronoi's, in our DFT code", "nearest_atoms_of_the_replaced_atom_Å": {"N": [1.89, 1.89, 1.9, 1.9]}, "by_charge": {"+2": {"nearest_atoms_Å": {"N": [1.9, 1.91, 1.91, 1.98]}, "guest_off_its_site_Å": 0.14, "largest_move_of_a_host_atom_Å": 0.09, "the_cell's_moment_μB": 0, "highest_filled_orbital": {"eV": -0.01, "percent_on_the_guest": 27}, "lowest_empty_orbital": {"eV": 3.86, "percent_on_the_guest": 41}}, "+1": {"nearest_atoms_Å": {"N": [1.98, 1.98, 1.99, 2.02]}, "guest_off_its_site_Å": 0.17, "largest_move_of_a_host_atom_Å": 0.2, "the_cell's_moment_μB": 1, "moment_on_the_guest_μB": 0.6, "highest_filled_orbital": {"eV": 1.37, "percent_on_the_guest": 38}, "lowest_empty_orbital": {"eV": 4.11, "percent_on_the_guest": 43}}, "0": {"nearest_atoms_Å": {"N": [2.03, 2.04, 2.07, 2.11]}, "guest_off_its_site_Å": 0.11, "largest_move_of_a_host_atom_Å": 0.22, "the_cell's_moment_μB": 2, "moment_on_the_guest_μB": 1.28, "highest_filled_orbital": {"eV": 1.7, "percent_on_the_guest": 39}, "lowest_empty_orbital": {"eV": 4.7, "percent_on_the_guest": 46}}, "-1": {"nearest_atoms_Å": {"N": [2.13, 2.14, 2.15, 2.15]}, "guest_off_its_site_Å": 0.09, "largest_move_of_a_host_atom_Å": 0.31, "the_cell's_moment_μB": 3, "moment_on_the_guest_μB": 2.02, "highest_filled_orbital": {"eV": 2.0, "percent_on_the_guest": 40}, "lowest_empty_orbital": {"eV": 5.68, "percent_on_the_guest": 52}}, "-2": {"nearest_atoms_Å": {"N": [2.0, 2.23, 2.3, 2.31]}, "guest_off_its_site_Å": 0.41, "largest_move_of_a_host_atom_Å": 0.5, "the_cell's_moment_μB": 2, "moment_on_the_guest_μB": 1.38, "highest_filled_orbital": {"eV": 2.85, "percent_on_the_guest": 50}, "lowest_empty_orbital": {"eV": 5.95, "percent_on_the_guest": 51}}, "-3": {"nearest_atoms_Å": {"N": [2.08, 2.23, 2.25, 2.58], "Ga": [2.56]}, "guest_off_its_site_Å": 0.57, "largest_move_of_a_host_atom_Å": 0.63, "the_cell's_moment_μB": 1, "moment_on_the_guest_μB": 0.68, "highest_filled_orbital": {"eV": 2.98, "percent_on_the_guest": 55}, "lowest_empty_orbital": {"eV": 5.99, "percent_on_the_guest": 47}}}}}, "structure": {"host": {"relaxed_in": "r²SCAN", "relaxed_by": "our DFT code", "cell": {"a": 10.019, "b": 6.231, "c": 7.364, "beta": 132.87}, "sites": [["Ga", "2a", 0, 0, 0], ["Al", "2a", 0.0854, 0, 0.6667], ["Al", "2a", 0.5012, 0, 0.0005], ["Al", "2a", 0.5827, 0, 0.666], ["Al", "4b", 0.2511, 0.2502, 0.5008], ["Al", "4b", 0.3348, 0.2494, 0.1681], ["N", "2a", 0.3109, 0, 0.0007], ["N", "2a", 0.3929, 0, 0.6667], ["N", "2a", 0.8052, 0, 1], ["N", "2a", 0.8928, 0, 0.6602], ["N", "4b", 0.0613, 0.2506, 0.5008], ["N", "4b", 0.1471, 0.2548, 0.1709]], "starting_structure": "an ordered model of a disordered alloy, made by putting other elements into a structure from the Materials Project or the Crystallography Open Database and relaxing it with the learned potential PET-OMat"}, "defect_in_r²SCAN": {"supercell_vectors_Å": [[-5.009, -6.231, -5.396], [5.009, -6.231, 5.396], [-5.01, -6.231, 5.398]], "the_16_nearest_atoms_from_the_guest_by_charge_Å": {"+2": [["N", 0.41, 1.64, -0.95], ["N", 0.47, -1.63, -0.95], ["N", 0.47, 0.0, 1.88], ["N", -2.02, 0.04, 0.01], ["N", 2.88, -0.02, 0.01], ["Al", 2.42, 0.01, 1.84], ["Al", 2.43, -1.59, -0.93], ["Ga", 2.41, 1.62, -0.94], ["Al", -0.21, -1.61, 2.73], ["Al", -0.2, -3.18, 0.03], ["Al", -0.18, 1.63, 2.74], ["Al", -0.18, -1.56, -2.79], ["Al", -0.19, 3.2, 0.03], ["Al", -0.21, 1.57, -2.78], ["Al", -2.67, 0.01, 1.84], ["Al", -2.67, 1.6, -0.93]], "+1": [["N", 0.46, 0.0, 1.95], ["N", 0.39, 1.65, -1.09], ["N", 0.45, -1.64, -1.09], ["N", -2.06, 0.04, -0.05], ["N", 2.84, -0.02, -0.05], ["Al", 2.37, 0.0, 1.79], ["Al", 2.37, -1.58, -1.02], ["Ga", 2.36, 1.6, -1.03], ["Al", -0.22, -1.6, 2.68], ["Al", -0.2, 1.61, 2.68], ["Al", -0.2, -3.14, -0.07], ["Al", -0.2, 3.16, -0.07], ["Al", -2.69, 0.01, 1.75], ["Al", -0.19, -1.56, -2.86], ["Al", -2.67, 1.58, -1.0], ["Ga", -2.69, -1.56, -1.0]], "0": [["N", -2.06, 0.02, -0.01], ["N", 0.44, 1.72, -1.07], ["N", 0.52, -0.04, 2.02], ["N", 0.53, -1.78, -1.05], ["N", 2.89, -0.05, -0.01], ["Ga", 2.38, 1.58, -0.97], ["Al", 2.4, -0.03, 1.82], ["Al", 2.39, -1.63, -0.96], ["Al", -0.13, 1.56, 2.7], ["Al", -0.14, 3.13, -0.02], ["Al", -0.15, -1.62, 2.7], ["Al", -0.14, -3.17, -0.03], ["Al", -2.63, -0.02, 1.79], ["Al", -2.63, 1.55, -0.95], ["Al", -0.16, 1.55, -2.8], ["Al", -0.12, -1.6, -2.78]], "-1": [["N", -2.11, 0.09, -0.06], ["N", 0.85, 0.06, 1.97], ["N", 0.84, -1.68, -1.08], ["N", 0.75, 1.75, -1.06], ["Al", -2.4, 0.05, 1.75], ["Ga", -2.41, -1.53, -0.99], ["Al", 0.13, -1.51, 2.64], ["Al", 0.14, -3.05, -0.06], ["Al", -2.41, 1.64, -0.99], ["Al", 0.15, 1.62, 2.65], ["Al", 0.14, 3.17, -0.06], ["Al", 0.16, -1.52, -2.79], ["Al", 2.69, 0.05, 1.75], ["Al", 0.13, 1.62, -2.79], ["Al", 2.68, -1.51, -0.98], ["Ga", 2.65, 1.61, -0.98]], "-2, not settled": [["N", 0.77, 0.0, 1.85], ["N", -2.17, 0.04, -0.55], ["N", 0.52, 1.66, -1.51], ["N", 0.59, -1.66, -1.52], ["Al", -0.09, -1.58, 2.23], ["Al", -0.06, 1.6, 2.24], ["Al", -2.47, 0.01, 1.27], ["Al", 2.54, 0.01, 1.34], ["Al", -0.06, -3.04, -0.48], ["Al", -0.06, 3.07, -0.48], ["N", 3.12, -0.02, -0.47], ["Ga", 2.41, 1.54, -1.39], ["Al", 2.44, -1.53, -1.39], ["Ga", -2.56, -1.56, -1.42], ["Al", -2.56, 1.58, -1.42], ["N", -1.95, 1.59, 2.2]], "-3": [["N", -2.05, 0.44, -0.13], ["N", 1.31, -1.41, -1.14], ["N", 1.3, 0.29, 1.82], ["Ga", -1.91, -1.3, -1.01], ["N", 1.13, 2.0, -1.13], ["Al", -1.98, 0.26, 1.7], ["Al", 0.46, -2.69, -0.1], ["Al", 0.45, -1.23, 2.42], ["Al", -2.06, 1.94, -1.09], ["Al", 0.54, -1.25, -2.8], ["Al", 0.54, 1.81, 2.51], ["N", -1.44, -2.96, -0.1], ["N", -1.47, -1.32, 2.63], ["Al", 0.5, 1.84, -2.82], ["Al", 0.51, 3.38, -0.14], ["N", -1.37, 1.85, 2.55]]}}}, "notes": {"on all the methods": ["Charges from +4 to −4 were calculated, in a supercell of 64 atoms whose images lie 9.6 Å apart. There, at one mean-value k-point, away from Γ, VASP relaxed 247 defect structures with PBEsol, and then, with r²SCAN, the best at each charge that the defect held. A relaxation stops, often at its first step in the second functional, once it is predicted to gain under 4 meV more in the first or 8 meV in the second (16 after its first step), and that gain is counted. One that runs out of steps may have up to 50 meV left. The size correction (after Kumagai and Oba) uses a static permittivity of 8.0 to 9.3 by axis. Of the structures in PBEsol, 56 began from random distortions on the reported site, at charges of +3, +2, +1, 0, −1, −2, −3 and −4. Where PBEsol left other forms near the best there, the lowest few were relaxed in r²SCAN too. Last, ten in PBEsol began from the best structure of a nearby charge. That stage found no clearly lower state that is counted. Since the first supercell's size can decide between close structures, nine more of them, at charges of −2, −3 and −4, were relaxed in r²SCAN in a larger one too. No clearly lower state came of that. Each of three sites of Al had its own search through the charges. The numbers here are for the site Al5, on which the defect costs least in r²SCAN, to within 0.1 eV, in mid-gap. Of the five sites that Al has, only three were calculated.", "The levels on the other sites are only for information, and are from r²SCAN's energies in the first supercell, counted from HSE06's valence-band top. On Al3 it costs 0.02 eV more in mid-gap, and has (+2/+1) at 1.58 eV; (+1/0) at 2.35 eV; (0/−1) at 3.12 eV; (−1/−2) at 4.35 eV; (−2/−3) at 4.84 eV. On Al4 it costs 0.10 eV more in mid-gap, and has (+2/+1) at 1.64 eV; (+1/0) at 2.52 eV; (0/−1) at 3.17 eV; (−1/−2) at 4.21 eV; (−2/−3) at 5.01 eV.", "An electron that might trap itself beside it wasn't sought.", "Only the nearest neighbours are listed, so longer bonds may be left out.", "An element's sites are numbered in the order in which the structure lists them.", "Every value leaves out spin–orbit coupling, which in r²SCAN hardly changes the host's gap. It is strong in the 5d shell of Ir, so any level or spin that involves that shell is less sure.", "The host was relaxed with its symmetry kept. On a coarser k-mesh that both codes took, VASP's gap with the supercell's PAW files differs from our DFT code's in HSE06 by −0.008 eV (−0.2%), and in DD-RSH-CAM by −0.045 eV (−0.7%). The conduction-band bottom is set by our DFT code's gap, so depths below it from VASP's cells would change by as much against VASP's own.", "DD-RSH-CAM's share of exact exchange comes from the electronic permittivity in r²SCAN, and wasn't made self-consistent. Fitted to the screening in the random-phase approximation on r²SCAN's bands, its inverse range is 1.44 Å⁻¹.", "The search can still miss a lower structure. In 91 settled defects of a random sample, twelve further random starting structures at each charge that they held lowered the least energy at some Fermi level by over 0.1 eV in 11, in r²SCAN's first supercell. The median of those falls was 0.4 eV (17% of the gap), and the largest 1.9 eV. Counting unstable charges too, 27 of 424 states fell by over 0.1 eV. This record's values include no such further random structures.", "To scale any error here, 0.1 eV is 1.9% of this crystal's gap in HSE06. The tests and other runs of ours that the methods' notes cite mostly used earlier builds of the programs."], "on r²SCAN": ["Aligned by the mean electrostatic potential, HSE06's valence-band top lies 0.63 eV below r²SCAN's, and its conduction-band bottom 0.11 eV above r²SCAN's, whose gap is 4.48 eV with the supercell's settings. Unless it is said below, a deep level stays put while those edges move, so its depth changes by that edge's shift.", "With r²SCAN, VASP also relaxed the states that are stable or nearly so in a larger supercell, of 128 atoms whose images lie 11.8 Å apart, and corrected them likewise. That changed their energies by −0.05 eV at +3, +0.02 eV at +2, +0.04 eV at +1, 0.00 eV at 0, +0.05 eV at −1, +0.16 eV at −2, +0.32 eV at −3 and +0.58 eV at −4. The results include those changes, while the structures and the relaxation that follows a capture are the first cell's. Any other charge takes the change of the nearest one that was repeated. Counting from the valence-band top, the first cell alone gave (+2/+1) at 1.59 eV; (+1/0) at 2.38 eV; (0/−1) at 3.24 eV; (−1/−2) at 4.30 eV; (−2/−3) at 4.81 eV. A still larger cell might move (−1/−2) and (−2/−3) by up to as much again, either way.", "At a charge of 0, with two unpaired electrons and 73% of the atoms' spin on one Ir, it has 4 N at 2.06 to 2.13 Å, where Al had 4 N at 1.89 Å. At a charge of −1, with three unpaired electrons and 75% of the atoms' spin on one Ir, it has 4 N at 2.11 to 2.18 Å, where Al had 4 N at 1.89 Å. At a charge of +1, with one unpaired electron and 68% of the atoms' spin on one Ir, it has 4 N at 2.00 to 2.06 Å, where Al had 4 N at 1.89 Å. At a charge of +2, it has 4 N at 1.94 to 2.02 Å, where Al had 4 N at 1.89 Å. At a charge of −2, with two unpaired electrons and 73% of the atoms' spin on one Ir, it has 4 N at 2.00 to 2.33 Å, where Al had 4 N at 1.89 Å, and lies 0.5 Å off the site.", "These energies put the crystal 2 meV per atom above its competing phases of other formulas, which is within the functional's error, so it is taken as level with them, which narrows the chemical potentials' range or fixes them.", "At a charge of +1 the defect can capture an electron from the conduction-band bottom, which frees 2.89 eV. The atoms then move, by 1.3 amu^½ Å in mass-weighted distance, and give 0.62 eV to phonons, so the emission peaks at 2.27 eV. Of that relaxation, 0.24 eV is the correction for the cell's size, mostly for the ions' polarisation beyond it. The motion and its forces are only those within the cell. By the forces that set off that motion, the phonons' mean energy is 85 meV, and so the Huang–Rhys factor is 7.3. That makes the band 0.54 eV wide at half its height in the cold, and 0.56 eV at 300 K. The two states' parabolas cross 2.1 eV up, which is the classical barrier to capture without light. Any error in HSE06's gap passes into these energies. Stiff modes rule the phonons' mean energy, so the Huang–Rhys factor is a lower bound. This isn't the light of a transition within Ir's own d or f shells, which wasn't calculated. In our tests of an earlier version of this method in GaN, emission peaks were 0.15 to 0.9 eV too low, or 4 to 26% of its gap.", "Where Ir has a partly filled d or f shell, its levels are less sure, since r²SCAN misplaces such a shell. The spin isn't settled, since in the first supercell, with no unpaired electrons the charge of −2 lies only about 0.07 eV higher than with two. That near the conduction-band bottom, and at so high a charge, (−2/−3) may not lie in the gap at all, given the error of the correction for the cell's size.", "With the Fermi level at the valence-band top, the formation energy is 3.61 eV at a charge of +4. By these runs that charge is never stable, and in a larger cell the defect may not keep it.", "N₂ is taken as no richer than at 1000 K and 1 bar, and all else is at 0 K.", "The size correction reaches 3.4 eV in the first supercell, so the energy at a charge of +3, −3 and −4 is less sure. Its structure at a charge of −3 isn't described here, and may differ by bonds that are broken or made. HSE06 often makes so wide a gap too narrow, by a few tenths of an eV or, in the widest, by over 2 eV, so levels may lie further from one edge or both than is given, and one just inside the true gap may be missed. The edges' error also passes into the formation energies of charged states, and of those with a shallow or localised carrier.", "The chemical potentials rest on energies at 0 K in r²SCAN, by our DFT code, of the elements, the host and any competing phases, each relaxed within its symmetry and searched for lower magnetic states in small cells. Those phases were picked from lists of known and predicted crystals by earlier calculations and learned potentials' estimates, so one may have been missed. Unmeasured cells that seem to be only the host with a little of the guest weren't counted.", "The potentials depend on a compound of which our lists have no measured structure. If it isn't really so stable, the defect would usually cost less."], "on HSE06": ["Our DFT code then relaxed the perfect cell and eleven of the defect's structures in HSE06, on the same lattice. The perfect cell's atoms moved by up to 0.01 Å, which gained 0.01 eV, and the defect's structures were given the same moves beforehand. The valence-band top and the gap of 5.23 eV are HSE06's by our DFT code for the crystal's own cell, whose atoms were relaxed likewise, but on a k-mesh and with its symmetry kept. That hardly changed the gap.", "At each structure's end our DFT code searched for a lower electronic state, with the net spin free. The atoms were held in that search, so it can miss a state that is lower only once they have moved. For the states that count it found none more than 0.03 eV lower.", "At a charge of −4 the defect was also relaxed from the structure and spin that it has in DD-RSH-CAM, which gave the state that counts, whose gain on relaxing is from there.", "With r²SCAN, VASP also relaxed the states that are stable or nearly so in a larger supercell, of 128 atoms whose images lie 11.8 Å apart, and corrected them likewise. That changed their energies by −0.05 eV at +3, +0.02 eV at +2, +0.04 eV at +1, 0.00 eV at 0, +0.05 eV at −1, +0.16 eV at −2, +0.32 eV at −3 and +0.58 eV at −4. HSE06 wasn't run in that cell, and its energies at those charges are given the same changes. A still larger cell might move a level by up to as much again, either way. Any other charge takes the change of the nearest one that was repeated.", "As the Fermi level rises through the gap, the defect's charge goes from +2 to +1, then 0, then −1, then −2, then −3. (+2/+1) lies 1.49 eV above the valence-band top and 3.74 eV below the conduction-band bottom. (+1/0) lies 2.19 eV above the valence-band top and 3.04 eV below the conduction-band bottom. (0/−1) lies 3.17 eV above the valence-band top and 2.06 eV below the conduction-band bottom. (−1/−2) lies 4.38 eV above the valence-band top and 0.85 eV below the conduction-band bottom. (−2/−3) lies 4.93 eV above the valence-band top and 0.29 eV below the conduction-band bottom.", "Counting from the valence-band top, the study from r²SCAN's energies, in the same gap, has (+2/+1) at 1.61 eV; (+1/0) at 2.34 eV; (0/−1) at 3.29 eV; (−1/−2) at 4.41 eV; (−2/−3) at 4.97 eV.", "At a charge of 0, with two unpaired electrons and 60% of the atoms' spin on one Ir, it has 4 N at 2.04 to 2.10 Å, where Al had 4 N at 1.89 Å. At a charge of +1, with one unpaired electron and 57% of the atoms' spin on one Ir, it has 4 N at 1.97 to 2.03 Å, where Al had 4 N at 1.89 Å. At a charge of −1, with three unpaired electrons and 63% of the atoms' spin on one Ir, it has 4 N at 2.10 to 2.15 Å, where Al had 4 N at 1.89 Å. At a charge of +2, it has 4 N at 1.91 to 2.00 Å, where Al had 4 N at 1.89 Å. At a charge of −2, with two unpaired electrons and 64% of the atoms' spin on one Ir, it has 4 N at 1.99 to 2.30 Å, where Al had 4 N at 1.89 Å, and lies 0.4 Å off the site.", "The defect's own relaxation in HSE06 gained 0.13 eV at +4, 0.09 eV at +3, 0.06 eV at +2, 0.05 eV at +1, 0.04 eV at 0, 0.04 eV at −1, 0.04 eV at −2, 0.04 eV at −3 and 0.02 eV at −4.", "At a charge of +1 the defect can capture an electron from the conduction-band bottom, which frees 3.04 eV. The atoms then move, by 1.4 amu^½ Å in mass-weighted distance, and give 0.70 eV to phonons, so the emission peaks at 2.34 eV. Of that relaxation, 0.24 eV is the correction for the cell's size, mostly for the ions' polarisation beyond it. The motion and its forces are only those within the cell. By the forces that set off that motion, the phonons' mean energy is 88 meV, and so the Huang–Rhys factor is 8.0. That makes the band 0.58 eV wide at half its height in the cold, and 0.60 eV at 300 K. The two states' parabolas cross 1.9 eV up, which is the classical barrier to capture without light. Any error in HSE06's gap passes into these energies. Stiff modes rule the phonons' mean energy, so the Huang–Rhys factor is a lower bound. This isn't the light of a transition within Ir's own d or f shells, which wasn't calculated. This hybrid's light, as it's calculated here, wasn't checked against measurement.", "Where Ir has a partly filled d or f shell, its levels are less sure, since its starting structures and spins come from semilocal functionals, and a hybrid too can misplace such a shell. That near the conduction-band bottom, and at so high a charge, (−2/−3) may not lie in the gap at all, given the error of the correction for the cell's size.", "HSE06 often makes so wide a gap too narrow, by a few tenths of an eV or, in the widest, by over 2 eV, so levels may lie further from one edge or both than is given, and one just inside the true gap may be missed."], "on DD-RSH-CAM": ["Our DFT code then relaxed the perfect cell and eleven of the defect's structures in DD-RSH-CAM, on the same lattice. The perfect cell's atoms moved by up to 0.01 Å, which gained 0.00 eV, and the defect's structures were given the same moves beforehand. The valence-band top and the gap of 5.99 eV are DD-RSH-CAM's by our DFT code for the crystal's own cell, whose atoms were relaxed likewise, but on a k-mesh and with its symmetry kept. That hardly changed the gap. DD-RSH-CAM's share of exact exchange falls from 100% at short range to 23% at long range, which is the inverse of the crystal's electronic permittivity, and is half way between at 0.3 Å.", "At each structure's end our DFT code searched for a lower electronic state, with the net spin free. The atoms were held in that search, so it can miss a state that is lower only once they have moved. For the states that count it found none more than 0.03 eV lower.", "At a charge of −4 the defect was also relaxed from the structure and spin that it has in HSE06, which gave no clearly lower state that it holds tightly.", "With r²SCAN, VASP also relaxed the states that are stable or nearly so in a larger supercell, of 128 atoms whose images lie 11.8 Å apart, and corrected them likewise. That changed their energies by −0.05 eV at +3, +0.02 eV at +2, +0.04 eV at +1, 0.00 eV at 0, +0.05 eV at −1, +0.16 eV at −2, +0.32 eV at −3 and +0.58 eV at −4. DD-RSH-CAM wasn't run in that cell, and its energies at those charges are given the same changes. A still larger cell might move a level by up to as much again, either way. Any other charge takes the change of the nearest one that was repeated.", "As the Fermi level rises through the gap, the defect's charge goes from +2 to +1, then 0, then −1, then −2, then −3. (+2/+1) lies 1.95 eV above the valence-band top and 4.04 eV below the conduction-band bottom. (+1/0) lies 2.61 eV above the valence-band top and 3.38 eV below the conduction-band bottom. (0/−1) lies 3.56 eV above the valence-band top and 2.43 eV below the conduction-band bottom. (−1/−2) lies 5.10 eV above the valence-band top and 0.88 eV below the conduction-band bottom. (−2/−3) lies 5.64 eV above the valence-band top and 0.35 eV below the conduction-band bottom.", "Counting from the valence-band top, the study from r²SCAN's energies, in HSE06's gap of 5.2 eV, has (+2/+1) at 1.61 eV; (+1/0) at 2.34 eV; (0/−1) at 3.29 eV; (−1/−2) at 4.41 eV; (−2/−3) at 4.97 eV. That puts (+2/+1) 3.62 eV, (+1/0) 2.89 eV, (0/−1) 1.94 eV, (−1/−2) 0.82 eV and (−2/−3) 0.26 eV below HSE06's conduction-band bottom.", "At a charge of 0, with two unpaired electrons and 64% of the atoms' spin on one Ir, it has 4 N at 2.03 to 2.11 Å, where Al had 4 N at 1.89 Å. At a charge of +1, with one unpaired electron and 60% of the atoms' spin on one Ir, it has 4 N at 1.98 to 2.02 Å, where Al had 4 N at 1.89 Å. At a charge of −1, with three unpaired electrons and 67% of the atoms' spin on one Ir, it has 4 N at 2.14 Å, where Al had 4 N at 1.89 Å. At a charge of +2, it has 4 N at 1.90 to 1.98 Å, where Al had 4 N at 1.89 Å. At a charge of −2, with two unpaired electrons and 69% of the atoms' spin on one Ir, it has 4 N at 2.00 to 2.31 Å, where Al had 4 N at 1.89 Å, and lies 0.4 Å off the site.", "The defect's own relaxation in DD-RSH-CAM gained 0.21 eV at +4, 0.13 eV at +3, 0.08 eV at +2, 0.06 eV at +1, 0.04 eV at 0, 0.04 eV at −1, 0.07 eV at −2, 0.06 eV at −3 and 0.21 eV at −4.", "At a charge of +1 the defect can capture an electron from the conduction-band bottom, which frees 3.38 eV. The atoms then move, by 1.3 amu^½ Å in mass-weighted distance, and give 0.75 eV to phonons, so the emission peaks at 2.63 eV. Of that relaxation, 0.24 eV is the correction for the cell's size, mostly for the ions' polarisation beyond it. The motion and its forces are only those within the cell. By the forces that set off that motion, the phonons' mean energy is 88 meV, and so the Huang–Rhys factor is 8.5. That makes the band 0.61 eV wide at half its height in the cold, and 0.63 eV at 300 K. The two states' parabolas cross 2.3 eV up, which is the classical barrier to capture without light. Any error in DD-RSH-CAM's gap passes into these energies. Stiff modes rule the phonons' mean energy, so the Huang–Rhys factor is a lower bound. This isn't the light of a transition within Ir's own d or f shells, which wasn't calculated. This hybrid's light, as it's calculated here, wasn't checked against measurement.", "Where Ir has a partly filled d or f shell, its levels are less sure, since its starting structures and spins come from semilocal functionals, and a hybrid too can misplace such a shell."]}, "run_times": ["HSE06 single point, with a search for lower states, in our DFT code, 2 runs (64 atoms): 99 to 230 s each on 8 vCPUs (AMD EPYC).", "HSE06 relaxation, with a search for lower states, in our DFT code, 12 runs (64 atoms): 53 to 1,313 s each on 8 vCPUs (AMD EPYC, Intel Xeon).", "HSE06 band edges of the host in our DFT code (16 atoms): 16 s on 16 vCPUs (AMD EPYC).", "HSE06 relaxation of the host's own cell in our DFT code (16 atoms): 155 s on 8 vCPUs (Intel Xeon).", "HSE06 band edges of the host in our DFT code (16 atoms): 84 s on 8 vCPUs (Intel Xeon).", "DD-RSH-CAM single point, with a search for lower states, in our DFT code, 2 runs (64 atoms): 124 to 293 s each on 8 vCPUs (AMD EPYC).", "DD-RSH-CAM relaxation, with a search for lower states, in our DFT code, 12 runs (64 atoms): 70 to 2,744 s each on 8 vCPUs (AMD EPYC, Intel Xeon).", "DD-RSH-CAM band edges of the host in our DFT code (16 atoms): 28 s on 16 vCPUs (AMD EPYC).", "DD-RSH-CAM relaxation of the host's own cell in our DFT code (16 atoms): 94 s on 8 vCPUs (AMD EPYC).", "DD-RSH-CAM band edges of the host in our DFT code (16 atoms): 79 s on 8 vCPUs (AMD EPYC).", "HSE06 single point of a reference in our DFT code, 2 runs (1 atoms): 12 to 52 s each on 8 vCPUs (AMD EPYC).", "r²SCAN single point, with a search for lower states, in our DFT code, 7 runs (64 atoms): 21 to 212 s each on 8 vCPUs (AMD EPYC, Intel Xeon).", "r²SCAN single point of a reference in our DFT code, 2 runs (1 atoms): 3 to 5 s each on 8 vCPUs (AMD EPYC).", "G₀W₀ of the host in our DFT code (16 atoms): 18 s on 16 vCPUs (AMD EPYC).", "G₀W₀ of a doped supercell in our DFT code (64 atoms): 36 s on 16 vCPUs (AMD EPYC)."]}